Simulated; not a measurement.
{"formula": "Na2HgGeBr6", "space_group": "R3", "property": "spin–orbit splittings at the band edges", "method": {"name": "r²SCAN with spin–orbit coupling", "program": "dft", "known_error": "In our tests on 11 semiconductors with no atom heavier than tellurium, r²SCAN's split-off energies were typically 5% under the measured ones (in Carrier and Wei, arXiv:cond-mat/0403409), while its gaps are usually too narrow, and its spin splittings have had only one test against measurement (Sakano et al., arXiv:1205.3005)."}, "notes": ["The bands, and so the gap, were made self-consistent with spin–orbit coupling, with no atom moved.", "Coordinates of k are in the reciprocal axes of the conventional cell.", "The remaining notes are on the crystal's structure and ground state.", "The gap of a halide in r²SCAN+rVV10 is typically 25 to 35% too narrow, by our tests."], "structure": {"cell": {"a": 7.174, "c": 20.203}, "sites": [["Na", "3a", 0, 0, 0], ["Na", "3a", 0, 0, 0.483], ["Hg", "3a", 0, 0, 0.2443], ["Ge", "3a", 0, 0, 0.7952], ["Br", "9b", 0.0215, 0.3303, 0.5742], ["Br", "9b", 0.0281, 0.6846, 0.4008]], "relaxed_in": "r²SCAN+rVV10", "starting_structure": "a calculated one from the Alexandria database"}, "values": {"r²SCAN_gap_without_the_coupling_eV": 2.34, "r²SCAN_gap_with_the_coupling_eV": 2.32, "valence_top_at": "near k = (0, 0.44, 1.22)", "conduction_bottom_at": "near k = (0, 0, 0.75)", "valence_spin_splitting_meV": 9, "valence_spin_splitting_coefficient_α_eV_Å": 0.05, "conduction_spin_splitting_meV": 6}, "ground_state": {"method": "r²SCAN+rVV10", "program": "dft", "energy_above_hull_meV_per_atom": 54, "magnetic_order": "none"}, "notes_on_the_results": {"notes": ["Without the coupling, neither edge is a threefold level that lies clear of the other bands, so no split-off energy is given.", "Spins at the valence edge: the band's two branches lie 8.6 meV apart. The edge lies 0.089 Å⁻¹ from the zone-boundary point k = (0, 0.5, 1), where time reversal makes them meet, and 3.0 meV higher than the band there. Near that point they part by 2αk, with a linear coefficient α of 0.05 eV Å roughly across [2 1 0] and next to nothing along it. The spins mix Rashba's pattern with Dresselhaus's. Their component along any one axis makes up at most 52% of their squared length, with each direction of k weighted by its splitting squared. The points that are equivalent to it, or nearly, have other axes, and over them all the share is 43%. Rashba's pattern makes up 18% of the spins' squared length, with the same weights.", "Spins at the conduction edge: the band's two branches lie 5.8 meV apart. The edge is a valley away from the k-points at which time reversal makes them meet, so it has no linear coefficient."]}, "run_times": {"this_property": ["r²SCAN single point, 2 runs (10 atoms): 10 s (50 k-points) and 19 s (162 k-points) on 4 vCPUs (Intel Xeon).", "r²SCAN single point with band energies, 2 runs (10 atoms, 50 k-points): 12 s (bands at 16 k-points) and 15 s (bands at 38 k-points) on 4 vCPUs (Intel Xeon).", "r²SCAN+SOC single point with band energies (10 atoms, 50 k-points, with a search for the band edges over many further k-points): 23 s on 16 vCPUs (Intel Xeon).", "Together these used 9.9 vCPU-minutes."]}}